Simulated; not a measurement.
{"formula": "Na2MgSiO4", "space_group": "Pc", "property": "elastic stiffness", "method": {"name": "r²SCAN, from the stresses under strains of about 1% with the atoms relaxed, at 0 K", "program": "dft", "known_error": "In our tests of r²SCAN on semiconductors and insulators without moments, the bulk modulus was typically 6% from the measured one (167 crystals), and the shear modulus 4%, mostly too high (57)."}, "notes": ["The constants are the independent ones, in Voigt's notation, with x along a and y in the plane of a and b.", "The first three moduli are a polycrystal's, as Hill's means of Reuss's and Voigt's bounds, and they give the sound speeds and the Debye temperature. The hydrostatic bulk modulus is a single crystal's, in the limit of zero pressure. The minimum conductivity is Cahill's estimate of what vibrations alone would carry in the same solid fully disordered, at high temperature, and isn't the crystal's.", "An elastically stable crystal can still have unstable vibrations.", "The remaining notes are on the crystal's structure and ground state.", "The gap in r²SCAN is typically 20 to 30% too narrow, by our tests."], "structure": {"cell": {"a": 5.246, "b": 5.491, "c": 8.725, "beta": 126.8}, "sites": [["Na", "2a", 0, 0.1702, 0], ["Na", "2a", 0.2516, 0.3161, 0.7553], ["Mg", "2a", 0.735, 0.3147, 0.2494], ["Si", "2a", 0.483, 0.1864, 0.502], ["O", "2a", 0.1458, 0.2122, 0.4729], ["O", "2a", 0.4328, 0.2893, 0.3095], ["O", "2a", 0.5873, 0.1016, 0.0321], ["O", "2a", 0.7544, 0.3436, 0.6928]], "relaxed_in": "r²SCAN", "starting_structure": "a measured one from the Crystallography Open Database"}, "values": {"bulk_modulus_GPa": 79.9, "shear_modulus_GPa": 37.9, "young_modulus_GPa": 98.2, "poisson_ratio": 0.3, "elastically_stable": true, "elastic_constants_GPa": {"C11": 127, "C12": 35.3, "C13": 62.2, "C22": 126, "C23": 76.3, "C33": 127, "C44": 51.1, "C55": 53.0, "C66": 28.5, "C15": -0.1, "C25": -1.9, "C35": 0.9, "C46": 0.1}, "density_g_per_cm3": 2.68, "hydrostatic_bulk_modulus_GPa": 78.9, "bulk_modulus_bounds_GPa": [78.9, 80.9], "shear_modulus_bounds_GPa": [35.6, 40.3], "universal_anisotropy_index": 0.69, "bulk_over_shear_modulus": 2.11, "young_moduli_along_x_y_z_GPa": [96.2, 80.6, 67.0], "linear_compressibilities_along_x_y_z_per_TPa": [5.42, 5.11, 2.14], "longitudinal_sound_speed_km_per_s": 6.98, "transverse_sound_speed_km_per_s": 3.76, "mean_sound_speed_km_per_s": 4.2, "debye_temperature_K": 538, "minimum_lattice_thermal_conductivity_W_per_m_K": 1.5}, "ground_state": {"method": "r²SCAN", "program": "dft", "energy_above_hull_meV_per_atom": 0, "magnetic_order": "none"}, "run_times": {"this_property": ["r²SCAN relaxation in a fixed cell for the elastic constants, 9 runs (16 atoms, 96 k-points): from 9 s (1 step) to 25 s (5 steps) on 16 vCPUs (AMD EPYC), summing to 2.7 min."]}}